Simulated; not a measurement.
{"formula": "NiZrF6", "space_group": "R-3", "property": "infrared spectrum", "method": {"name": "r²SCAN+U (U = 2.4 eV on Ni), from the harmonic vibrations at Γ and the Born charges, with those charges from Berry phases, and with the electronic permittivity in HSE06", "program": "dft", "known_error": "In our tests of r²SCAN on 200 measured infrared and Raman lines of 41 crystals, half of the frequencies were within 1.6% and nine in ten within 7%, soft ones worst, but no intensity was compared with a measurement; none of those tests was on a magnet."}, "notes": ["In our tests HSE06's electronic permittivity was 5% below the measured one in MnO, and 7 to 25% below PBEsol+U's in four oxides.", "By symmetry, the optical modes are 3Ag + 3Eg, seen in Raman spectra alone; and 4Au + 4Eu, seen in infrared spectra alone.", "Only a few kinds of bond are examined in naming a mode's motion, so it may also stretch others.", "The magnetic order has less symmetry than the atoms, and the modes are averaged over its domains, so any splitting that it causes is left out.", "The lines are at their harmonic, transverse frequencies. Stability away from Γ wasn't calculated. Intensities are areas, averaged over directions and for a mole of the formula as it's written. A relative one has the largest as 100, and is null where symmetry forbids the line. Brackets give the direction of the field that is absorbed. Only the main shares of the kinetic energy are given.", "The remaining notes are on the crystal's structure and ground state.", "In our tests on five chlorides and bromides, the gap in r²SCAN with a U was up to 1.5 eV too narrow. We have tested no fluoride, whose gap may be several eV too narrow.", "r²SCAN+U can choose the wrong magnetic order, or give one to a crystal that really has none."], "structure": {"cell": {"a": 5.345, "c": 13.961}, "sites": [["Ni", "3a", 0, 0, 0], ["Zr", "3b", 0, 0, 0.5], ["F", "18f", 0.0022, 0.4003, 0.7499]], "relaxed_in": "r²SCAN+U (U = 2.4 eV on Ni)", "starting_structure": "a guess, made by putting other elements into another crystal's structure, and relaxing or resizing it with learned potentials"}, "values": {"infrared_active_lines": 8, "strongest_line_cm-1": 503, "its_intensity_km_per_mol": 1410, "total_intensity_km_per_mol": 2894, "highest_polar_longitudinal_frequency_cm-1": 653, "lines": [{"frequency_cm-1": 95, "symmetry": "Eg", "relative_intensity": null, "raman_active": true, "kinetic_energy": "F 100%"}, {"frequency_cm-1": 151, "symmetry": "Eu (⊥ c)", "relative_intensity": 1, "raman_active": false, "kinetic_energy": "F 97%"}, {"frequency_cm-1": 167, "symmetry": "Au (∥ c)", "relative_intensity": 0, "raman_active": false, "kinetic_energy": "F 82%"}, {"frequency_cm-1": 175, "symmetry": "Ag", "relative_intensity": null, "raman_active": true, "kinetic_energy": "F 100%"}, {"frequency_cm-1": 191, "symmetry": "Eu (⊥ c)", "relative_intensity": 20, "raman_active": false, "kinetic_energy": "F 51%, Zr 25%, Ni 24%"}, {"frequency_cm-1": 199, "symmetry": "Au (∥ c)", "relative_intensity": 14, "raman_active": false, "kinetic_energy": "F 72%, Ni 15%"}, {"frequency_cm-1": 249, "symmetry": "Ag", "relative_intensity": null, "raman_active": true, "kinetic_energy": "F 100%"}, {"frequency_cm-1": 266, "symmetry": "Eg", "relative_intensity": null, "raman_active": true, "kinetic_energy": "F 100%"}, {"frequency_cm-1": 312, "symmetry": "Eu (⊥ c)", "relative_intensity": 13, "raman_active": false, "kinetic_energy": "Ni 52%, F 26%, Zr 22%", "motion": "stretches Ni–F"}, {"frequency_cm-1": 314, "symmetry": "Au (∥ c)", "relative_intensity": 0, "raman_active": false, "kinetic_energy": "Ni 55%, Zr 24%, F 21%", "motion": "stretches Ni–F"}, {"frequency_cm-1": 487, "symmetry": "Eg", "relative_intensity": null, "raman_active": true, "kinetic_energy": "F 100%", "motion": "stretches Zr–F and Ni–F"}, {"frequency_cm-1": 502, "symmetry": "Au (∥ c)", "relative_intensity": 56, "raman_active": false, "kinetic_energy": "F 81%, Zr 18%", "motion": "stretches Zr–F"}, {"frequency_cm-1": 503, "symmetry": "Eu (⊥ c)", "relative_intensity": 100, "raman_active": false, "kinetic_energy": "F 83%, Zr 16%", "motion": "stretches Zr–F"}, {"frequency_cm-1": 644, "symmetry": "Ag", "relative_intensity": null, "raman_active": true, "kinetic_energy": "F 100%", "motion": "stretches Zr–F and Ni–F"}]}, "ground_state": {"method": "r²SCAN+U", "program": "dft", "energy_above_hull_meV_per_atom": 19, "magnetic_order": "antiferromagnetic"}, "notes_on_the_results": {"notes": ["The Born charges, as means over directions and each element's atoms, are 2.37 for Ni, 4.79 for Zr and −1.19 for F. A line's dipole needn't follow from the mean Born charges, since their principal values run from −2.30 to −0.61 for F."]}, "run_times": {"this_property": ["r²SCAN+U finite-difference Γ-point phonons with their ground state (16 atoms, 48 k-points, spin-polarised): 9.7 min on 16 vCPUs (Intel Xeon).", "r²SCAN+U single point with Berry-phase polarisation, 25 runs (16 atoms, 60 k-points, spin-polarised): 11 to 26 s each on 16 vCPUs, summing to 8.7 min.", "HSE06 single point (16 atoms, 12 k-points, spin-polarised): 49 s on 16 vCPUs (Intel Xeon).", "HSE06 DFPT permittivity and Born charges with their ground state (16 atoms, 12 k-points, further k-points of its own for the field's response, spin-polarised): 7.5 min on 16 vCPUs (Intel Xeon).", "Together these used 7.1 vCPU-hours."]}}